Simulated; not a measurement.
{"formula": "SrZrNi2As2", "space_group": "P6_3/mmc", "property": "relaxed structure and formation energy", "method": {"name": "r²SCAN", "program": "dft", "known_error": "On compounds other than oxides and halides in our tests, it missed measured formation enthalpies by 0.06 eV per atom and volumes by 1.6% on average. Its competing phases and elements may have used any of our builds. Put on one zero, their energies agreed within 0.13 meV per atom in nine of ten, but about one magnetic run in fifty ended in another state."}, "notes": ["A learned potential took the relaxation's first steps, and DFT finished it. No distortion of lower symmetry was looked for, except any that an order of spins or orbitals brings, so the crystal may be unstable against one.", "The hull is built from a list of measured and predicted phases of these elements, in the same method. Most of those were relaxed by a learned potential and then loosely by DFT, which in a few left the potential's cell as it was.", "In our tests the cohesive energies of 22 transition metals missed by 0.4 eV per atom on average, and a compound carries its elements' errors in proportion.", "The states at the Fermi level are averaged over about 0.1 eV.", "Our list of phases has no other structure of this formula, so none was compared."], "structure": {"cell": {"a": 4.01, "c": 15.978}, "sites": [["Sr", "2b", 0, 0, 0.25], ["Zr", "2a", 0, 0, 0], ["Ni", "4f", "1/3", "2/3", 0.0988], ["As", "4f", "1/3", "2/3", 0.6114]], "relaxed_in": "r²SCAN", "before_relaxation": {"source": "a calculated one, made by putting other elements into a structure from the Materials Project or the Crystallography Open Database and relaxing it with the learned potential PET-OMat", "space_group": "P6_3/mmc", "cell": {"a": 4.041, "c": 15.963}, "sites": [["Sr", "2b", 0, 0, 0.25], ["Zr", "2a", 0, 0, 0], ["Ni", "4f", "1/3", "2/3", 0.0975], ["As", "4f", "1/3", "2/3", 0.6119]]}}, "values": {"formation_energy_eV_per_atom": -0.948, "energy_above_hull_meV_per_atom": 0, "cohesive_energy_eV_per_atom": 4.7, "band_gap_eV": 0.0, "states_at_fermi_level_per_eV_per_atom": 0.34, "unenhanced_sommerfeld_coefficient_mJ_per_K2_per_mol_of_atoms": 0.81, "density_g_per_cm3": 6.66, "volume_Å3_per_atom": 18.54, "magnetic_order": "none", "dimensions_of_bonding": 3, "is_polar": false, "nearest_neighbours_Å": {"Ni–As": 2.32, "Zr–Ni": 2.8, "Sr–As": 3.2}, "neighbours": {"Sr": "6 As at 3.20 Å [SrAs₆ trigonal prism]", "Zr": "6 Ni at 2.80 Å and 6 As at 2.92 Å [ZrAs₆ octahedron, angles 87 to 93°]", "Ni": "3 As at 2.32 Å and 3 Zr at 2.80 Å [NiAs₃ trigonal plane]", "As": "3 Ni at 2.32 Å, 3 Zr at 2.92 Å and 3 Sr at 3.20 Å"}, "shortest_distances_of_other_pairs_Å": {"Sr–Ni": 3.35, "Ni–Ni": 3.92, "Sr–Zr": 3.99}, "lowest_mixture_of_other_formulas": [{"formula": "Zr3Ni7As4", "space_group": "C2/m", "share_of_atoms": 0.618, "formation_energy_eV_per_atom": -0.725, "structure_is_by_analogy": true}, {"formula": "Sr4As3", "space_group": "Pbam", "share_of_atoms": 0.292, "formation_energy_eV_per_atom": -1.353, "structure_is_from": "the Materials Project"}, {"formula": "Zr2NiAs2", "space_group": "P6_3/mmc", "share_of_atoms": 0.08, "formation_energy_eV_per_atom": -1.142, "structure_is_from": "the Materials Project"}, {"formula": "Zr2Ni7", "space_group": "C2/m", "share_of_atoms": 0.011, "formation_energy_eV_per_atom": -0.402, "structure_is_from": "the Materials Project"}], "energy_above_that_mixture_meV_per_atom": -11}, "notes_on_the_results": {"notes": ["Through its 6 As, Sr shares faces with 2 Zr, edges with 6 Sr and 6 Ni, and corners with 12 Zr and 6 Ni. Through its 6 As, Zr shares faces with 2 Sr, edges with 6 Zr and 6 Ni, and corners with 12 Sr and 6 Ni. Through its 3 As, Ni shares edges with 3 Sr and 3 Zr, and corners with 3 Sr, 3 Zr and 6 Ni (Ni–As–Ni 119°).", "The formation energy is relative to fcc Sr (ferromagnetic in r²SCAN, unlike the real metal; the moments lower that metal by about 8 meV per Sr atom), ω-Zr (lower in r²SCAN than its usual form), ferromagnetic fcc Ni and black As (not its usual form).", "No lower state came from starting with parallel spins."]}, "run_times": {"relaxation_and_ground_state": ["The learned potential PET-OMat, first guess at the structure, which DFT may not use (12 atoms): 7 s on 4 vCPUs (Intel Xeon).", "r²SCAN single point, 5 runs (12 atoms): from 7 s (243 k-points, light settings) to 40 s (576 k-points) on 4 vCPUs, summing to 1.7 min.", "r²SCAN relaxation (12 atoms, 243 k-points, 5 steps): 27 s on 4 vCPUs (Intel Xeon 6975P-C).", "r²SCAN single point with band energies (12 atoms, 300 k-points, bands at 108 k-points): 50 s on 4 vCPUs (Intel Xeon Platinum 8488C).", "Together these used 12 vCPU-minutes."]}}